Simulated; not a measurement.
{"formula": "Mg2InAlF8", "space_group": "C2/m", "property": "Bader charges", "method": {"name": "r²SCAN, with Bader's analysis of the density", "program": "our DFT code", "known_error": "In our tests on over 100 crystals, our DFT code's and VASP's mean charges of an element differed by 0.01 e in the median, and by about 0.3 e at most, in perchlorates, where our DFT code's match a calculation with all the electrons."}, "notes": ["A Bader charge is not an oxidation state: in a salt it's usually smaller, and in an alloy it also counts how the atoms share the space.", "Our own script averages the atoms' charges, and gives any maximum of the density on a bond between two like atoms of a non-metal or metalloid to those atoms.", "The remaining notes are on the crystal's structure and ground state.", "The gap of a halide in r²SCAN is typically 25 to 35% too narrow, by our tests."], "structure": {"cell": {"a": 7.945, "b": 6.017, "c": 7.184, "beta": 107.89}, "sites": [["Mg", "4i", 0.4496, 0, 0.7713], ["In", "2a", 0, 0, 0], ["Al", "2c", 0, 0, 0.5], ["F", "4i", 0.2336, 0, 0.5572], ["F", "4i", 0.3432, 0, 0.9851], ["F", "8j", 0.017, 0.2181, 0.6835]], "relaxed_in": "r²SCAN", "starting_structure": "a calculated one from the Alexandria database"}, "values": {"mean_charges_e": {"Mg": 1.79, "In": 0.95, "Al": 2.65, "F": -0.9}, "mean_basin_volumes_Å3": {"Mg": 4.9, "In": 26.6, "Al": 3.0, "F": 15.5}}, "ground_state": {"method": "r²SCAN", "program": "our DFT code", "energy_above_hull_meV_per_atom": 121, "magnetic_order": "none"}, "run_times": {"this_property": ["Our DFT code, r²SCAN single point with Bader charges (12 atoms, 240 k-points): 15 s on 4 vCPUs (AMD EPYC)."]}}